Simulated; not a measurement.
{"formula": "Cs5PtO2Se", "space_group": "P4/mmm", "property": "relaxed structure and formation energy", "method": {"name": "r²SCAN+rVV10", "program": "dft"}, "notes": ["A learned potential took the relaxation's first steps, and DFT finished it. No distortion of lower symmetry was looked for, except any that an order of spins or orbitals brings, so the crystal may be unstable against one.", "The values with spin–orbit coupling rest on a further run, with no atom moved and the spins started along c. All the others leave it out.", "The hull is built from a list of measured and predicted phases of these elements, in the same method. Most of those were relaxed by a learned potential and then loosely by DFT, which in a few left the potential's cell as it was.", "In our tests the cohesive energies of 22 transition metals missed by 0.4 eV per atom on average, and a compound carries its elements' errors in proportion.", "A label such as Cs1 counts that element's sites, in the structure's order.", "The formation energy is relative to bcc Cs, fcc Pt, O₂ molecules and trigonal Se.", "Our list of phases has no other structure of this formula, so none was compared.", "Its gap is called direct or indirect in the zone of the magnetic cell, which is twice as large as the crystal's primitive cell and folds its bands.", "Without a U, the gap in r²SCAN+rVV10 of a compound with moments on an open d shell can be several times too narrow.", "The magnetic orders were compared without spin–orbit coupling, which is strong on Pt, and can change which is lowest.", "r²SCAN+rVV10 can choose the wrong magnetic order, or give one to a crystal that really has none."], "caution": "Some of these results are doubtful; see the notes after them.", "values": {"formation_energy_eV_per_atom": -1.18, "energy_above_hull_meV_per_atom": 3, "cohesive_energy_eV_per_atom": 3.23, "band_gap_eV": 0.18, "gap_is_direct": false, "least_direct_gap_eV": 0.28, "density_g_per_cm3": 4.96, "volume_Å3_per_atom": 36.09, "magnetic_order": "antiferromagnetic", "kind_of_order_is_decided_in_this_method": true, "net_moment_μB_per_formula_unit": 0.0, "formation_energy_with_spin_orbit_eV_per_atom": -1.182, "band_gap_with_spin_orbit_eV": 0.19, "dimensions_of_bonding": 3, "is_polar": false, "nearest_neighbours_Å": {"Pt–O": 1.93, "Cs–O": 2.86, "Cs–Se": 3.87}, "neighbours": {"Cs1": "2 O at 2.86 Å (180° apart), 8 Cs at 3.87 Å and 4 Se at 4.12 Å [CsO₂Se₄ octahedron, uneven bonds]", "Cs2": "2 O at 2.93 Å (168° apart), 2 Pt at 3.68 Å, 2 Cs at 3.87 Å and 2 Se at 3.87 Å", "Pt": "2 O at 1.93 Å (180° apart)", "O": "1 Pt at 1.93 Å and 5 Cs (1 at 2.86 and 4 at 2.93 Å) [OPtCs₅ octahedron, angles 84 to 96°]", "Se": "12 Cs (8 at 3.87 and 4 at 4.12 Å) [SeCs₁₂ cuboctahedron]"}, "lowest_mixture_of_other_formulas": [{"formula": "Cs6OSe2", "space_group": "P2_1/c", "share_of_atoms": 0.5, "formation_energy_eV_per_atom": -1.299, "structure_is_from": "Alexandria"}, {"formula": "Cs3PtO2", "space_group": "Pnnm", "share_of_atoms": 0.262, "formation_energy_eV_per_atom": -1.101, "structure_is_from": "OQMD"}, {"formula": "Cs2PtO2", "space_group": "I4/mmm", "share_of_atoms": 0.198, "formation_energy_eV_per_atom": -1.196, "structure_is_by_analogy": true}, {"formula": "Cs3Pt7", "space_group": "P6/m", "share_of_atoms": 0.04, "formation_energy_eV_per_atom": -0.216, "structure_is_from": "our own calculations"}], "energy_above_that_mixture_meV_per_atom": 3}, "structure": {"cell": {"a": 5.826, "c": 9.57}, "sites": [["Cs", "1a", 0, 0, 0], ["Cs", "4i", 0, 0.5, 0.2656], ["Pt", "1b", 0, 0, 0.5], ["O", "2g", 0, 0, 0.2985], ["Se", "1c", 0.5, 0.5, 0]], "relaxed_in": "r²SCAN+rVV10", "before_relaxation": {"source": "a calculated one from the Alexandria database", "space_group": "P4/mmm", "cell": {"a": 5.976, "c": 9.728}, "sites": [["Cs", "1a", 0, 0, 0], ["Cs", "4i", 0, 0.5, 0.2658], ["Pt", "1b", 0, 0, 0.5], ["O", "2g", 0, 0, 0.299], ["Se", "1c", 0.5, 0.5, 0]]}}, "notes_on_the_results": {"notes": ["The relaxed crystal is itself among the listed phases, one from Alexandria.", "In its magnetic order, a distortion strains the crystal by up to 0.4% and shifts atoms by up to 0.05 Å, which is averaged out in the structure that is given.", "Spin–orbit coupling changes the gap by at most a third, and on average narrows the direct gaps by under a third of the least one, so the bands are taken not to be inverted by it."], "on_the_method": {"known_error": "On compounds with a large volume per atom in our tests, it missed measured formation enthalpies by 0.06 eV per atom and volumes by 1.7% on average. Its competing phases and elements may have used any of our builds. Put on one zero, their energies agreed within 0.13 meV per atom in nine of ten, but about one magnetic run in fifty ended in another state."}}, "run_times": {"relaxation_and_ground_state": ["The learned potential PET-MAD, first guess at the structure, which DFT may not use (9 atoms): 10 s on 4 vCPUs (Intel Xeon).", "r²SCAN+rVV10 single point, 6 runs (9 atoms): from 12 s (100 k-points, light settings) to 23 s (150 k-points, spin-polarised, light settings) on 4 vCPUs (Intel Xeon), summing to 1.7 min.", "r²SCAN+rVV10 single point, 7 runs (spin-polarised, light settings): from 11 s (18 atoms, 54 k-points) to 65 s (36 atoms, 32 k-points) on 16 vCPUs (Intel Xeon), summing to 2.9 min.", "r²SCAN+rVV10 relaxation, 8 runs (spin-polarised): from 18 s (9 atoms, 128 k-points, 6 steps) to 2.2 min (36 atoms, 30 k-points, 7 steps) on 16 vCPUs (Intel Xeon), summing to 7.6 min.", "r²SCAN+rVV10 single point with band energies, 4 runs (18 atoms, spin-polarised): from 27 s (24 k-points, bands at 12 k-points) to 80 s (192 k-points, bands at 32 k-points) on 16 vCPUs (Intel Xeon), summing to 4.2 min.", "r²SCAN+rVV10+SOC single point with band energies, 2 runs (18 atoms, 24 k-points): 94 s (with a search for the band edges over many further k-points) and 1.9 min (bands at 12 k-points) on 16 vCPUs (Intel Xeon).", "Together these used 4.9 vCPU-hours."]}}